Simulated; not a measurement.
{"material": "amorphous La₄₇Al₂₈Hf₂₅ oxynitride with 44% N", "nominal_atomic_percent": {"Al": 12.01, "Hf": 10.72, "La": 20.15, "N": 25.13, "O": 31.99}, "how_its_cells_were_made": "The learned potential PET-MAD-S 1.6 cooled 6 melts of about 98 atoms (starting temperature 4200 to 4500 K) at 92 to 99 K/ps, with its pressure corrected to DFT's, to 45% of their starting temperature, and then to 300 K in a few ps. VASP, in r²SCAN+rVV10 without spin, then relaxed each glass's atoms and volume at 0 K. Springs kept the hot anions from pairing. So fast a quench leaves more disorder than a real glass has, and the composition may really crystallise or unmix.", "cell": "Number 3 of 6. One cell's values scatter about the glass's.", "atoms_in_the_cell": {"Al": 11, "Hf": 11, "La": 19, "N": 24, "O": 31}, "structure": {"method": "A learned potential's quench, last relaxed in r²SCAN+rVV10 by our DFT code.", "cubic_cell_side_angstrom": 11.356, "positions_angstrom": {"Al": [[2.33, 6.89, 7.23], [10.3, 0.34, 9.05], [9.88, 3.11, 8.31], [3.19, 3.83, 0.3], [7.22, 0.72, 8.74], [3.98, 0.48, 9.34], [1.05, 8.85, 2.47], [5.21, 3.08, 9.85], [0.13, 7.94, 5.19], [2.03, 0.33, 3.77], [9.94, 8.08, 2.58]], "Hf": [[5.43, 8.57, 7.72], [9.0, 5.15, 1.89], [7.44, 3.9, 7.53], [3.81, 3.17, 3.86], [7.66, 2.33, 3.64], [4.52, 9.53, 10.68], [8.85, 6.88, 7.46], [8.74, 1.14, 6.47], [5.78, 4.49, 1.68], [3.29, 6.5, 1.27], [2.24, 5.83, 4.14]], "La": [[9.17, 9.47, 10.87], [8.96, 2.09, 0.1], [0.67, 4.21, 10.06], [4.08, 6.21, 9.62], [0.44, 3.01, 2.33], [3.77, 4.1, 7.29], [4.72, 0.52, 6.37], [7.54, 6.01, 10.3], [6.05, 6.18, 5.07], [1.12, 1.88, 6.22], [10.14, 4.76, 5.1], [10.14, 11.13, 2.96], [0.81, 7.94, 10.57], [6.63, 7.95, 1.81], [3.52, 9.11, 4.39], [5.21, 0.67, 1.71], [7.14, 9.87, 4.9], [1.61, 10.21, 7.74], [1.27, 0.49, 11.24]], "N": [[0.04, 10.28, 9.73], [3.69, 11.35, 11.11], [3.46, 4.62, 2.23], [5.5, 1.49, 9.01], [6.0, 4.5, 8.86], [2.25, 7.45, 2.75], [9.13, 4.89, 8.45], [7.26, 11.26, 7.01], [4.32, 10.09, 8.66], [3.47, 2.49, 5.78], [11.05, 8.77, 1.17], [2.23, 5.59, 11.2], [9.23, 3.55, 3.21], [10.74, 1.12, 1.21], [1.02, 4.27, 4.39], [10.93, 2.15, 9.49], [11.11, 8.97, 3.84], [5.71, 3.0, 3.25], [8.28, 2.22, 8.26], [4.23, 6.98, 7.29], [1.78, 7.32, 5.55], [5.27, 6.21, 0.6], [8.57, 0.08, 9.9], [2.44, 11.01, 5.47]], "O": [[3.51, 3.7, 9.77], [5.43, 11.09, 3.87], [5.96, 9.87, 0.68], [7.23, 7.92, 6.79], [1.99, 10.36, 2.58], [7.45, 2.76, 5.71], [2.96, 1.6, 2.9], [9.08, 7.68, 9.27], [8.49, 9.12, 2.79], [7.6, 1.23, 1.91], [7.55, 4.24, 0.6], [1.91, 5.29, 7.93], [10.35, 2.94, 6.59], [7.94, 5.45, 6.18], [1.76, 2.82, 0.33], [3.93, 5.1, 4.96], [10.41, 4.37, 0.64], [5.08, 9.56, 6.02], [3.13, 8.2, 11.22], [5.67, 8.03, 3.89], [0.47, 1.16, 4.04], [1.75, 8.0, 8.47], [8.54, 0.61, 4.5], [4.95, 3.08, 0.32], [8.6, 7.0, 0.83], [2.54, 0.92, 8.37], [5.87, 7.94, 9.68], [7.02, 5.66, 2.88], [10.5, 0.26, 7.23], [9.94, 6.41, 3.19], [10.31, 7.21, 6.24]]}}, "density": {"method": "The volume that VASP's r²SCAN+rVV10 gave after the learned potential's quench.", "known_error": "It was 4% from the measured density (root mean square) in 45 oxide glasses and dense films.", "g_per_cm3": 6.5}, "thermal_conductivity": {"method": "Calculated by the harmonic theory of Allen and Feldman, in r²SCAN+rVV10 without spin, by our plane-wave PAW DFT code. That relaxed the cell's atoms again at its volume, to 0.003 eV/Å, and found its force constants by perturbation theory, at 500 eV and Γ. They were interpolated to 4×4×4 wavevectors, with the long-ranged forces of the Born charges. A mode's diffusivity sums its couplings to the others by the heat flux, and we gave that sum's delta function a Gaussian's standard deviation of 1.1 meV, which is four spacings of the lower half of the modes. The modes have Bose–Einstein statistics, and the structure is frozen at every temperature. Anharmonicity, the long free paths of sound waves, any electrons' heat and a film's interfaces are left out.", "known_error": "It usually reads low, and it failed its check on films. For about 55 bulk oxide glasses at room temperature, it gave a median 0.8 of the measured value, and 0.65 to 1.1 for eight in ten. About a quarter of those were measured as diffusivities, which we multiplied by our own heat capacities. For 19 oxide and nitride films the median was 0.8 too, but that range was 0.5 to 1.6, and it predicted the changes between one laboratory's films no better than assuming none. In–Zn and In–Ga–Zn oxides read 0.45 to 0.75, and no oxide of Hf or Zr could be checked. Other temperatures are nearly unchecked, and the cold values can be much lower still, as Si₃N₄'s was at 100 K.", "cautions": ["Some of these results are doubtful; see the notes after them."], "at_300_k_w_per_m_k": 0.692, "along_x_y_and_z_at_300_k_w_per_m_k": [0.659, 0.685, 0.732], "by_temperature_w_per_m_k": {"100 K": 0.367, "150 K": 0.488, "200 K": 0.58, "250 K": 0.645, "300 K": 0.692, "400 K": 0.75, "500 K": 0.781, "600 K": 0.801}, "notes_on_the_results": {"cautions": ["In this cell, some interpolated modes away from Γ are imaginary, and are left out."]}}, "dielectric_response": {"method": "Perturbation theory in r²SCAN+rVV10 by our DFT code, on a shifted 2×2×2 mesh, with the ions' part from the harmonic modes at Γ. One soft mode can dominate that part in a cell.", "known_error": "These weren't themselves checked against measurements. In 356 oxide cells both constants were a median 2% above those of a method in VASP, whose static constant erred by about 25% against measured oxides. That one was 1.6 to 1.8 times too high for five of nine films with much La or Zr, and only 0.4 to 0.6 of the four highest measured constants, those of Nb₂O₅, SrTa₂O₆, LaLuO₃ and a bismuth borate.", "electronic_dielectric_constant": 4.99, "static_dielectric_constant": 28.3, "mean_born_charges_e": {"Al": 2.59, "Hf": 4.22, "La": 4.09, "N": -3.04, "O": -2.57}}, "run_times": ["r²SCAN+rVV10 relaxation, perturbation theory with a field and Allen–Feldman sums in our DFT code (96 atoms): 614 s on 16 vCPUs (AMD EPYC)."]}